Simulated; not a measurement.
{"series": "A molecule breaks one of a surface atom's bonds (the etchant: HF; the surface: amorphous SiO₂ with 4.1 Si–CH₃ per nm²; the site: 3; the bond: to *O (a back bond); the atom's end groups: (CH₃); the atom's bonds to the solid: 3)", "what_changes": "the proton's relay", "about": "These values are gathered from the members' own records, and the series may have further members that aren't given here. A pair of members is compared in the methods that have both. The methods disagree on it if two put it in opposite orders, each by more than any stated margin, and it's otherwise too close to tell if one is within that margin. Signs are counted likewise. A percentage is null where the mean size is within the margin. Agreement between methods doesn't show that they're right.", "quantities": [{"quantity": "the barrier from the lowest earlier minimum on the surface to the saddle, in eV", "methods_and_checks": ["Plane-wave PAW DFT on slabs in VASP 6.6.1, with no zero-point terms. A learned potential proposed the structures, r²SCAN+rVV10 converged them, and any other method is a single point on those. Where 17 saddles from the same search were set against experiments, mostly for small molecules on silicon and metals, r²SCAN+rVV10's energy from the gas was off by 0.38 eV on average (70% of their mean size), and too low in 16. Against seven measured activation energies of eliminations from silanes, halodisilanes and germanes in the gas, r²SCAN+rVV10 with zero-point terms was off by 0.18 eV on average (8%), and missed our mark on the changes between like reactions (0.28 eV off, or about 100% of their mean size). On those molecules ωB97M-V (7%) and CCSD(T) (5%) met our marks. The highest step of one atom's removal didn't predict the measured activation energies of eight whole etches of Si and SiO₂, and missed our mark. Three of those, all by halogens or their atoms, had a stage for which no path to a stable product was found, and the other five were off by 0.8 eV on average (about 80%). These checks, and any counts of repeated searches, are from calculations in our DFT code, another code. The quickest 26 of 28 steps that were searched afresh in both codes had the same sort of outcome, though in one a search found only a part of the path. Their r²SCAN+rVV10 barriers and other energies differed by a mean 0.018 eV (under 2%), and by at most 0.05 eV but for two reaction energies (0.13 and 0.28 eV), whose searches probably found different products. The other 2 weren't compared. RPBE has no dispersion term, so can put a state that dispersion binds, as it does a large adsorbed molecule, far too high. The methods' agreement is therefore also counted without it. A value “on a cluster” is a hybrid's on the slab, corrected to the named method on a cluster that is cut from it, and so isn't independent of that hybrid's."], "members": [{"member": "HF", "note": "Its own record lists a doubt. Its layer is crowded, and the value includes that strain or its relief.", "r²SCAN+rVV10": 1.03, "CCSD(T) on a cluster": 1.28, "HSE06-D3(BJ)": 1.16, "rev-vdW-DF2": 0.99, "RPBE": 1.25, "ωB97M-V on a cluster": 1.14}, {"member": "H₂O", "note": "Its own record lists a doubt. Its layer is crowded, and the value includes that strain or its relief.", "r²SCAN+rVV10": 0.99, "CCSD(T) on a cluster": 1.24, "HSE06-D3(BJ)": 1.17, "rev-vdW-DF2": 0.96, "RPBE": 1.27, "ωB97M-V on a cluster": 1.13}, {"member": "NH₃", "note": "Its own record lists a doubt. Its layer is crowded, and the value includes that strain or its relief.", "r²SCAN+rVV10": 0.35, "CCSD(T) on a cluster": 0.52, "HSE06-D3(BJ)": 0.53, "rev-vdW-DF2": 0.34, "RPBE": 0.58, "ωB97M-V on a cluster": 0.46}, {"member": "none", "note": "Its own record lists a doubt. Its layer is crowded, and the value includes that strain or its relief.", "r²SCAN+rVV10": 1.21, "CCSD(T) on a cluster": 1.41, "HSE06-D3(BJ)": 1.31, "rev-vdW-DF2": 1.16, "RPBE": 1.36, "ωB97M-V on a cluster": 1.29}], "agreement": {"margin": 0.03, "all methods but CCSD(T) on a cluster and RPBE and ωB97M-V on a cluster": {"on_each_member's_sign": {"agree": 4, "disagree": 0}, "on_each_pair's_order": {"agree": 5, "disagree": 0, "too_close_to_tell": 1}}, "all methods": {"on_each_member's_sign": {"agree": 4, "disagree": 0}, "on_each_pair's_order": {"agree": 5, "disagree": 0, "too_close_to_tell": 1}}, "HSE06-D3(BJ) against r²SCAN+rVV10": {"on_each_member's_sign": {"agree": 4, "disagree": 0}, "on_each_pair's_order": {"agree": 5, "disagree": 0, "too_close_to_tell": 1}, "mean_difference": 0.147, "mean_absolute_difference_as_percent_of_the_mean_size": 16.5, "mean_absolute_difference_in_changes_between_members_as_percent_of_their_mean_size": 11.1}, "rev-vdW-DF2 against r²SCAN+rVV10": {"on_each_member's_sign": {"agree": 4, "disagree": 0}, "on_each_pair's_order": {"agree": 5, "disagree": 0, "too_close_to_tell": 1}, "mean_difference": -0.0325, "mean_absolute_difference_as_percent_of_the_mean_size": 3.6, "mean_absolute_difference_in_changes_between_members_as_percent_of_their_mean_size": 5.0}, "CCSD(T) on a cluster against r²SCAN+rVV10": {"on_each_member's_sign": {"agree": 4, "disagree": 0}, "on_each_pair's_order": {"agree": 6, "disagree": 0}, "mean_difference": 0.217, "mean_absolute_difference_as_percent_of_the_mean_size": 24.3, "mean_absolute_difference_in_changes_between_members_as_percent_of_their_mean_size": 11.1}, "RPBE against r²SCAN+rVV10": {"on_each_member's_sign": {"agree": 4, "disagree": 0}, "on_each_pair's_order": {"agree": 5, "disagree": 0, "too_close_to_tell": 1}, "mean_difference": 0.22, "mean_absolute_difference_as_percent_of_the_mean_size": 24.6, "mean_absolute_difference_in_changes_between_members_as_percent_of_their_mean_size": 15.3}, "ωB97M-V on a cluster against r²SCAN+rVV10": {"on_each_member's_sign": {"agree": 4, "disagree": 0}, "on_each_pair's_order": {"agree": 5, "disagree": 0, "too_close_to_tell": 1}, "mean_difference": 0.11, "mean_absolute_difference_as_percent_of_the_mean_size": 12.3, "mean_absolute_difference_in_changes_between_members_as_percent_of_their_mean_size": 6.9}}}, {"quantity": "the largest rise on the whole way from the reactants to the products, any desorption included, in eV", "methods_and_checks": ["Plane-wave PAW DFT on slabs in VASP 6.6.1, with no zero-point terms. A learned potential proposed the structures, r²SCAN+rVV10 converged them, and any other method is a single point on those. Where 17 saddles from the same search were set against experiments, mostly for small molecules on silicon and metals, r²SCAN+rVV10's energy from the gas was off by 0.38 eV on average (70% of their mean size), and too low in 16. Against seven measured activation energies of eliminations from silanes, halodisilanes and germanes in the gas, r²SCAN+rVV10 with zero-point terms was off by 0.18 eV on average (8%), and missed our mark on the changes between like reactions (0.28 eV off, or about 100% of their mean size). On those molecules ωB97M-V (7%) and CCSD(T) (5%) met our marks. The highest step of one atom's removal didn't predict the measured activation energies of eight whole etches of Si and SiO₂, and missed our mark. Three of those, all by halogens or their atoms, had a stage for which no path to a stable product was found, and the other five were off by 0.8 eV on average (about 80%). These checks, and any counts of repeated searches, are from calculations in our DFT code, another code. The quickest 26 of 28 steps that were searched afresh in both codes had the same sort of outcome, though in one a search found only a part of the path. Their r²SCAN+rVV10 barriers and other energies differed by a mean 0.018 eV (under 2%), and by at most 0.05 eV but for two reaction energies (0.13 and 0.28 eV), whose searches probably found different products. The other 2 weren't compared. RPBE has no dispersion term, so can put a state that dispersion binds, as it does a large adsorbed molecule, far too high. The methods' agreement is therefore also counted without it. A value “on a cluster” is a hybrid's on the slab, corrected to the named method on a cluster that is cut from it, and so isn't independent of that hybrid's."], "members": [{"member": "HF", "note": "Its own record lists a doubt. Its layer is crowded, and the value includes that strain or its relief.", "r²SCAN+rVV10": 1.03, "CCSD(T) on a cluster": 1.28, "HSE06-D3(BJ)": 1.16, "rev-vdW-DF2": 0.99, "RPBE": 1.25, "ωB97M-V on a cluster": 1.14}, {"member": "H₂O", "note": "Its own record lists a doubt. Its layer is crowded, and the value includes that strain or its relief.", "r²SCAN+rVV10": 0.99, "CCSD(T) on a cluster": 1.24, "HSE06-D3(BJ)": 1.17, "rev-vdW-DF2": 0.96, "RPBE": 1.27, "ωB97M-V on a cluster": 1.13}, {"member": "NH₃", "note": "Its own record lists a doubt. Its layer is crowded, and the value includes that strain or its relief. It includes the relay's own desorption. In r²SCAN+rVV10 its surface after the step lies 0.22 eV above the lowest product found, so a better way to the gas may need up to that much less.", "r²SCAN+rVV10": 0.77, "CCSD(T) on a cluster": 0.68, "HSE06-D3(BJ)": 0.77, "rev-vdW-DF2": 0.75, "RPBE": 0.58, "ωB97M-V on a cluster": 0.7}, {"member": "none", "note": "Its own record lists a doubt. Its layer is crowded, and the value includes that strain or its relief.", "r²SCAN+rVV10": 1.21, "CCSD(T) on a cluster": 1.41, "HSE06-D3(BJ)": 1.31, "rev-vdW-DF2": 1.16, "RPBE": 1.36, "ωB97M-V on a cluster": 1.29}], "agreement": {"margin": 0.03, "all methods but CCSD(T) on a cluster and RPBE and ωB97M-V on a cluster": {"on_each_member's_sign": {"agree": 4, "disagree": 0}, "on_each_pair's_order": {"agree": 5, "disagree": 0, "too_close_to_tell": 1}}, "all methods": {"on_each_member's_sign": {"agree": 4, "disagree": 0}, "on_each_pair's_order": {"agree": 5, "disagree": 0, "too_close_to_tell": 1}}, "HSE06-D3(BJ) against r²SCAN+rVV10": {"on_each_member's_sign": {"agree": 4, "disagree": 0}, "on_each_pair's_order": {"agree": 5, "disagree": 0, "too_close_to_tell": 1}, "mean_difference": 0.102, "mean_absolute_difference_as_percent_of_the_mean_size": 10.2, "mean_absolute_difference_in_changes_between_members_as_percent_of_their_mean_size": 41.9}, "rev-vdW-DF2 against r²SCAN+rVV10": {"on_each_member's_sign": {"agree": 4, "disagree": 0}, "on_each_pair's_order": {"agree": 5, "disagree": 0, "too_close_to_tell": 1}, "mean_difference": -0.035, "mean_absolute_difference_as_percent_of_the_mean_size": 3.5, "mean_absolute_difference_in_changes_between_members_as_percent_of_their_mean_size": 7.4}, "CCSD(T) on a cluster against r²SCAN+rVV10": {"on_each_member's_sign": {"agree": 4, "disagree": 0}, "on_each_pair's_order": {"agree": 6, "disagree": 0}, "mean_difference": 0.152, "mean_absolute_difference_as_percent_of_the_mean_size": 19.7, "mean_absolute_difference_in_changes_between_members_as_percent_of_their_mean_size": 78.7}, "RPBE against r²SCAN+rVV10": {"on_each_member's_sign": {"agree": 4, "disagree": 0}, "on_each_pair's_order": {"agree": 5, "disagree": 0, "too_close_to_tell": 1}, "mean_difference": 0.115, "mean_absolute_difference_as_percent_of_the_mean_size": 21.0, "mean_absolute_difference_in_changes_between_members_as_percent_of_their_mean_size": 108.8}, "ωB97M-V on a cluster against r²SCAN+rVV10": {"on_each_member's_sign": {"agree": 4, "disagree": 0}, "on_each_pair's_order": {"agree": 5, "disagree": 0, "too_close_to_tell": 1}, "mean_difference": 0.065, "mean_absolute_difference_as_percent_of_the_mean_size": 10.0, "mean_absolute_difference_in_changes_between_members_as_percent_of_their_mean_size": 48.5}}}, {"quantity": "the saddle's energy from the gas, in eV", "methods_and_checks": ["Plane-wave PAW DFT on slabs in VASP 6.6.1, with no zero-point terms. A learned potential proposed the structures, r²SCAN+rVV10 converged them, and any other method is a single point on those. Where 17 saddles from the same search were set against experiments, mostly for small molecules on silicon and metals, r²SCAN+rVV10's energy from the gas was off by 0.38 eV on average (70% of their mean size), and too low in 16. Against seven measured activation energies of eliminations from silanes, halodisilanes and germanes in the gas, r²SCAN+rVV10 with zero-point terms was off by 0.18 eV on average (8%), and missed our mark on the changes between like reactions (0.28 eV off, or about 100% of their mean size). On those molecules ωB97M-V (7%) and CCSD(T) (5%) met our marks. The highest step of one atom's removal didn't predict the measured activation energies of eight whole etches of Si and SiO₂, and missed our mark. Three of those, all by halogens or their atoms, had a stage for which no path to a stable product was found, and the other five were off by 0.8 eV on average (about 80%). These checks, and any counts of repeated searches, are from calculations in our DFT code, another code. The quickest 26 of 28 steps that were searched afresh in both codes had the same sort of outcome, though in one a search found only a part of the path. Their r²SCAN+rVV10 barriers and other energies differed by a mean 0.018 eV (under 2%), and by at most 0.05 eV but for two reaction energies (0.13 and 0.28 eV), whose searches probably found different products. The other 2 weren't compared. RPBE has no dispersion term, so can put a state that dispersion binds, as it does a large adsorbed molecule, far too high. The methods' agreement is therefore also counted without it. A value “on a cluster” is a hybrid's on the slab, corrected to the named method on a cluster that is cut from it, and so isn't independent of that hybrid's."], "members": [{"member": "HF", "note": "Its own record lists a doubt. Its layer is crowded, and the value includes that strain or its relief.", "r²SCAN+rVV10": 0.05, "CCSD(T) on a cluster": 0.49, "HSE06-D3(BJ)": 0.29, "rev-vdW-DF2": 0.08, "RPBE": 0.87, "ωB97M-V on a cluster": 0.3}, {"member": "H₂O", "note": "Its own record lists a doubt. Its layer is crowded, and the value includes that strain or its relief.", "r²SCAN+rVV10": -0.15, "CCSD(T) on a cluster": 0.25, "HSE06-D3(BJ)": 0.09, "rev-vdW-DF2": -0.12, "RPBE": 0.84, "ωB97M-V on a cluster": 0.1}, {"member": "NH₃", "note": "Its own record lists a doubt. Its layer is crowded, and the value includes that strain or its relief.", "r²SCAN+rVV10": -0.88, "CCSD(T) on a cluster": -0.55, "HSE06-D3(BJ)": -0.68, "rev-vdW-DF2": -0.86, "RPBE": 0.07, "ωB97M-V on a cluster": -0.66}, {"member": "none", "note": "Its own record lists a doubt. Its layer is crowded, and the value includes that strain or its relief.", "r²SCAN+rVV10": 0.77, "CCSD(T) on a cluster": 1.04, "HSE06-D3(BJ)": 0.91, "rev-vdW-DF2": 0.75, "RPBE": 1.14, "ωB97M-V on a cluster": 0.91}], "agreement": {"margin": 0.03, "all methods but CCSD(T) on a cluster and RPBE and ωB97M-V on a cluster": {"on_each_member's_sign": {"agree": 3, "disagree": 1}, "on_each_pair's_order": {"agree": 6, "disagree": 0}}, "all methods": {"on_each_member's_sign": {"agree": 2, "disagree": 2}, "on_each_pair's_order": {"agree": 5, "disagree": 0, "too_close_to_tell": 1}}, "HSE06-D3(BJ) against r²SCAN+rVV10": {"on_each_member's_sign": {"agree": 3, "disagree": 1}, "on_each_pair's_order": {"agree": 6, "disagree": 0}, "mean_difference": 0.205, "mean_absolute_difference_as_percent_of_the_mean_size": 44.3, "mean_absolute_difference_in_changes_between_members_as_percent_of_their_mean_size": 6.6}, "rev-vdW-DF2 against r²SCAN+rVV10": {"on_each_member's_sign": {"agree": 4, "disagree": 0}, "on_each_pair's_order": {"agree": 6, "disagree": 0}, "mean_difference": 0.015, "mean_absolute_difference_as_percent_of_the_mean_size": 5.4, "mean_absolute_difference_in_changes_between_members_as_percent_of_their_mean_size": 3.1}, "CCSD(T) on a cluster against r²SCAN+rVV10": {"on_each_member's_sign": {"agree": 3, "disagree": 1}, "on_each_pair's_order": {"agree": 6, "disagree": 0}, "mean_difference": 0.36, "mean_absolute_difference_as_percent_of_the_mean_size": 77.8, "mean_absolute_difference_in_changes_between_members_as_percent_of_their_mean_size": 11.3}, "RPBE against r²SCAN+rVV10": {"on_each_member's_sign": {"agree": 2, "disagree": 2}, "on_each_pair's_order": {"agree": 5, "disagree": 0, "too_close_to_tell": 1}, "mean_difference": 0.782, "mean_absolute_difference_as_percent_of_the_mean_size": 169.2, "mean_absolute_difference_in_changes_between_members_as_percent_of_their_mean_size": 38.6}, "ωB97M-V on a cluster against r²SCAN+rVV10": {"on_each_member's_sign": {"agree": 3, "disagree": 1}, "on_each_pair's_order": {"agree": 6, "disagree": 0}, "mean_difference": 0.215, "mean_absolute_difference_as_percent_of_the_mean_size": 46.5, "mean_absolute_difference_in_changes_between_members_as_percent_of_their_mean_size": 7.0}}}, {"quantity": "the adsorption energy, in eV", "methods_and_checks": ["Plane-wave PAW DFT on slabs in VASP 6.6.1, with no zero-point terms. A learned potential proposed the structures, r²SCAN+rVV10 converged them, and any other method is a single point on those. Where 17 saddles from the same search were set against experiments, mostly for small molecules on silicon and metals, r²SCAN+rVV10's energy from the gas was off by 0.38 eV on average (70% of their mean size), and too low in 16. Against seven measured activation energies of eliminations from silanes, halodisilanes and germanes in the gas, r²SCAN+rVV10 with zero-point terms was off by 0.18 eV on average (8%), and missed our mark on the changes between like reactions (0.28 eV off, or about 100% of their mean size). On those molecules ωB97M-V (7%) and CCSD(T) (5%) met our marks. The highest step of one atom's removal didn't predict the measured activation energies of eight whole etches of Si and SiO₂, and missed our mark. Three of those, all by halogens or their atoms, had a stage for which no path to a stable product was found, and the other five were off by 0.8 eV on average (about 80%). These checks, and any counts of repeated searches, are from calculations in our DFT code, another code. The quickest 26 of 28 steps that were searched afresh in both codes had the same sort of outcome, though in one a search found only a part of the path. Their r²SCAN+rVV10 barriers and other energies differed by a mean 0.018 eV (under 2%), and by at most 0.05 eV but for two reaction energies (0.13 and 0.28 eV), whose searches probably found different products. The other 2 weren't compared. RPBE has no dispersion term, so can put a state that dispersion binds, as it does a large adsorbed molecule, far too high. The methods' agreement is therefore also counted without it. A value “on a cluster” is a hybrid's on the slab, corrected to the named method on a cluster that is cut from it, and so isn't independent of that hybrid's."], "members": [{"member": "HF", "note": "Its own record lists a doubt. Its layer is crowded, and the value includes that strain or its relief.", "r²SCAN+rVV10": -0.99, "CCSD(T) on a cluster": -0.8, "HSE06-D3(BJ)": -0.87, "rev-vdW-DF2": -0.91, "RPBE": -0.38, "ωB97M-V on a cluster": -0.84}, {"member": "H₂O", "note": "Its own record lists a doubt. Its layer is crowded, and the value includes that strain or its relief.", "r²SCAN+rVV10": -1.14, "CCSD(T) on a cluster": -0.98, "HSE06-D3(BJ)": -1.07, "rev-vdW-DF2": -1.08, "RPBE": -0.43, "ωB97M-V on a cluster": -1.03}, {"member": "NH₃", "note": "Its own record lists a doubt. Its layer is crowded, and the value includes that strain or its relief.", "r²SCAN+rVV10": -1.23, "CCSD(T) on a cluster": -1.07, "HSE06-D3(BJ)": -1.21, "rev-vdW-DF2": -1.2, "RPBE": -0.51, "ωB97M-V on a cluster": -1.12}, {"member": "none", "note": "Its own record lists a doubt. Its layer is crowded, and the value includes that strain or its relief.", "r²SCAN+rVV10": -0.44, "CCSD(T) on a cluster": -0.37, "HSE06-D3(BJ)": -0.4, "rev-vdW-DF2": -0.41, "RPBE": -0.22, "ωB97M-V on a cluster": -0.39}], "agreement": {"margin": 0.03, "all methods but CCSD(T) on a cluster and RPBE and ωB97M-V on a cluster": {"on_each_member's_sign": {"agree": 4, "disagree": 0}, "on_each_pair's_order": {"agree": 6, "disagree": 0}}, "all methods": {"on_each_member's_sign": {"agree": 4, "disagree": 0}, "on_each_pair's_order": {"agree": 6, "disagree": 0}}, "HSE06-D3(BJ) against r²SCAN+rVV10": {"on_each_member's_sign": {"agree": 4, "disagree": 0}, "on_each_pair's_order": {"agree": 6, "disagree": 0}, "mean_difference": 0.0625, "mean_absolute_difference_as_percent_of_the_mean_size": 6.6, "mean_absolute_difference_in_changes_between_members_as_percent_of_their_mean_size": 13.1}, "rev-vdW-DF2 against r²SCAN+rVV10": {"on_each_member's_sign": {"agree": 4, "disagree": 0}, "on_each_pair's_order": {"agree": 6, "disagree": 0}, "mean_difference": 0.05, "mean_absolute_difference_as_percent_of_the_mean_size": 5.3, "mean_absolute_difference_in_changes_between_members_as_percent_of_their_mean_size": 7.1}, "CCSD(T) on a cluster against r²SCAN+rVV10": {"on_each_member's_sign": {"agree": 4, "disagree": 0}, "on_each_pair's_order": {"agree": 6, "disagree": 0}, "mean_difference": 0.145, "mean_absolute_difference_as_percent_of_the_mean_size": 15.3, "mean_absolute_difference_in_changes_between_members_as_percent_of_their_mean_size": 14.3}, "RPBE against r²SCAN+rVV10": {"on_each_member's_sign": {"agree": 4, "disagree": 0}, "on_each_pair's_order": {"agree": 6, "disagree": 0}, "mean_difference": 0.565, "mean_absolute_difference_as_percent_of_the_mean_size": 59.5, "mean_absolute_difference_in_changes_between_members_as_percent_of_their_mean_size": 63.5}, "ωB97M-V on a cluster against r²SCAN+rVV10": {"on_each_member's_sign": {"agree": 4, "disagree": 0}, "on_each_pair's_order": {"agree": 6, "disagree": 0}, "mean_difference": 0.105, "mean_absolute_difference_as_percent_of_the_mean_size": 11.1, "mean_absolute_difference_in_changes_between_members_as_percent_of_their_mean_size": 11.9}}}, {"quantity": "the reaction energy, in eV", "methods_and_checks": ["Plane-wave PAW DFT on slabs in VASP 6.6.1, with no zero-point terms. A learned potential proposed the structures, r²SCAN+rVV10 converged them, and any other method is a single point on those. Where 17 saddles from the same search were set against experiments, mostly for small molecules on silicon and metals, r²SCAN+rVV10's energy from the gas was off by 0.38 eV on average (70% of their mean size), and too low in 16. Against seven measured activation energies of eliminations from silanes, halodisilanes and germanes in the gas, r²SCAN+rVV10 with zero-point terms was off by 0.18 eV on average (8%), and missed our mark on the changes between like reactions (0.28 eV off, or about 100% of their mean size). On those molecules ωB97M-V (7%) and CCSD(T) (5%) met our marks. The highest step of one atom's removal didn't predict the measured activation energies of eight whole etches of Si and SiO₂, and missed our mark. Three of those, all by halogens or their atoms, had a stage for which no path to a stable product was found, and the other five were off by 0.8 eV on average (about 80%). These checks, and any counts of repeated searches, are from calculations in our DFT code, another code. The quickest 26 of 28 steps that were searched afresh in both codes had the same sort of outcome, though in one a search found only a part of the path. Their r²SCAN+rVV10 barriers and other energies differed by a mean 0.018 eV (under 2%), and by at most 0.05 eV but for two reaction energies (0.13 and 0.28 eV), whose searches probably found different products. The other 2 weren't compared. RPBE has no dispersion term, so can put a state that dispersion binds, as it does a large adsorbed molecule, far too high. The methods' agreement is therefore also counted without it. A value “on a cluster” is a hybrid's on the slab, corrected to the named method on a cluster that is cut from it, and so isn't independent of that hybrid's. A relay comes back unchanged, so it can't change this energy. Any differences here only show which forms of the surface and the product each case's search found."], "members": [{"member": "HF", "note": "Its own record lists a doubt. Its layer is crowded, and the value includes that strain or its relief. It's to the lowest product found, which is at another bond or site than the path. The path's own is -1.67 eV in r²SCAN+rVV10.", "r²SCAN+rVV10": -1.87, "HSE06-D3(BJ)": -1.81, "rev-vdW-DF2": -1.82, "RPBE": -1.7}, {"member": "H₂O", "note": "Its own record lists a doubt. Its layer is crowded, and the value includes that strain or its relief. It's to the lowest product found, which is at another bond or site than the path. The path's own is -1.64 eV in r²SCAN+rVV10.", "r²SCAN+rVV10": -1.86, "HSE06-D3(BJ)": -1.81, "rev-vdW-DF2": -1.82, "RPBE": -1.7}, {"member": "NH₃", "note": "Its own record lists a doubt. Its layer is crowded, and the value includes that strain or its relief. It's to the lowest product found, which is at another bond or site than the path. The path's own is -1.65 eV in r²SCAN+rVV10.", "r²SCAN+rVV10": -1.87, "HSE06-D3(BJ)": -1.81, "rev-vdW-DF2": -1.82, "RPBE": -1.7}, {"member": "none", "note": "Its own record lists a doubt. Its layer is crowded, and the value includes that strain or its relief. It's to the lowest product found, which is at another bond or site than the path. The path's own is -1.68 eV in r²SCAN+rVV10.", "r²SCAN+rVV10": -1.86, "HSE06-D3(BJ)": -1.81, "rev-vdW-DF2": -1.82, "RPBE": -1.69}], "agreement": {"margin": 0.03, "all methods but RPBE": {"on_each_member's_sign": {"agree": 4, "disagree": 0}, "on_each_pair's_order": {"agree": 0, "disagree": 0, "too_close_to_tell": 6}}, "all methods": {"on_each_member's_sign": {"agree": 4, "disagree": 0}, "on_each_pair's_order": {"agree": 0, "disagree": 0, "too_close_to_tell": 6}}, "HSE06-D3(BJ) against r²SCAN+rVV10": {"on_each_member's_sign": {"agree": 4, "disagree": 0}, "on_each_pair's_order": {"agree": 0, "disagree": 0, "too_close_to_tell": 6}, "mean_difference": 0.055, "mean_absolute_difference_as_percent_of_the_mean_size": 2.9, "mean_absolute_difference_in_changes_between_members_as_percent_of_their_mean_size": null}, "rev-vdW-DF2 against r²SCAN+rVV10": {"on_each_member's_sign": {"agree": 4, "disagree": 0}, "on_each_pair's_order": {"agree": 0, "disagree": 0, "too_close_to_tell": 6}, "mean_difference": 0.045, "mean_absolute_difference_as_percent_of_the_mean_size": 2.4, "mean_absolute_difference_in_changes_between_members_as_percent_of_their_mean_size": null}, "RPBE against r²SCAN+rVV10": {"on_each_member's_sign": {"agree": 4, "disagree": 0}, "on_each_pair's_order": {"agree": 0, "disagree": 0, "too_close_to_tell": 6}, "mean_difference": 0.168, "mean_absolute_difference_as_percent_of_the_mean_size": 9.0, "mean_absolute_difference_in_changes_between_members_as_percent_of_their_mean_size": null}}}]}